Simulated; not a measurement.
{"material": "amorphous SiO₂/largely crystalline HfO₂ with an oxide layer of Pm, at 3.6×10¹⁴ cations/cm²", "family": "thinner and thicker dipole layers between amorphous silica and largely crystalline hafnia", "design": {"dopant": "Pm", "codopant": null, "share": 50, "cations": 4}, "added_cations_1e14_per_cm2": {"Pm": 3.63}, "method": "Learned potentials made this structure. NEP89 quenched the two films, and PET-MAD relaxed them, and then, with every mass set to 25 u, melted the middle of the stack at 5000 K, held it at 3200 K for 4.5 ps, cooled it to 1400 K in 9 ps and then to 100 K, and relaxed it. r²SCAN in our DFT code at 500 eV (PAW, Γ point, dipole correction) then relaxed it for up to 12 steps, towards 0.12 eV/Å. Atoms tagged 0 stayed where the potentials put them, and those tagged 2 moved as one body. The undoped stacks' and crystalline oxides' values were calculated beforehand in our DFT code, with the same PAW files. A threshold shift is the vacuum step of a blank, which is the same stack with a layer of HfO₂, less this stack's. The learned potential is poor for open 4f shells, so it melted La in place of Pm, and only the DFT relaxation tells the two apart. There Pm is trivalent, with its 4f electrons held in the core, so their levels are left out of the gap. The blank's layer has as many cations as this one. What HSE06 adds to the blank is taken from a blank with eight. No cell was tested for whether bonds still join the silica to the hafnia.", "check_against_measurements": "At this dose the method failed its check. With La, Al and Y, mean shifts from the blank were 0.165 V off, where predicting no shift gives 0.166, though the three came out in the measured order. From the stack with no layer, which wasn't the check's zero, they were 0.05 V off. The measured values were interpolated or scaled from other doses, and the other elements and quantities are unchecked at this one. No measured shift was compared for Pm.", "limits": "There is no silicon channel, gate metal or fixed charge, and the layer was put at the interface by hand. The potentials have no explicit long-range electrostatics. PET-MAD's energies favour large dipoles more than r²SCAN's do, so it probably exaggerates differences between layers. The slab's free faces can set its gap. The melt's height is fixed by an assumed volume for each oxide, which the added thickness mostly repeats.", "note": "This is one small glass. Its step scatters from glass to glass by 0.6 to 1.2 V, depending on the layer, so only the mean of many is a prediction. A state's shares are as our DFT code divides it among the atoms, and another division would give other shares.", "caution": "Some of these results are doubtful; see the notes after them.", "zero_of_the_shifts": "The blank only adds HfO₂ to HfO₂, which should shift nothing, yet its vacuum step lies 0.21 ± 0.05 V from that of the stack with no layer, for an unknown cause. So the zero of these shifts is unsure by about that much, and those from the blank were mostly more negative than the measured ones.", "threshold_shift_of_all_cells_V": {"mean": -0.421, "standard_error": 0.082, "cells": 128, "mean_from_the_stack_with_no_layer": -0.207}, "r2SCAN": {"vacuum_step_hafnia_less_silica_eV": -0.568, "slab_gap_eV": 4.341, "highest_filled_state_shares": {"O": 0.95, "Si": 0.0, "Hf": 0.05, "Pm": 0.0}, "lowest_empty_state_shares": {"O": 0.38, "Si": 0.0, "Hf": 0.62, "Pm": 0.0}, "threshold_shift_V": -0.355, "largest_force_left_eV_per_angstrom": 1.904, "dopants": {"Pm": {"effective_coordination_number": 5.6, "oxygen_bond_angstrom": 2.361, "share_of_its_oxygens_on_Si": 0.64, "share_of_its_oxygens_on_Hf": 0.5}}, "Si_O_Si_bridges": 42, "oxygens_on_one_Si": 12, "O_O_bonds": 0}, "structure_from_the_learned_potentials": {"cell_angstrom": [10.5, 10.5, 28.0], "elements": "O O Si Si Si O O O Si O O Si O O Si O Si O Si Si O O O O O Si O Si O O O O Si O Si Si O O Si O O O O Si O O O O O O Si O O Si O O O O O O Si O Si O Si Si O O O Si Si O O O O O O O Hf O O Hf O Hf O Hf Hf O Hf O Hf Hf O O Hf O O O Hf O O O O O O Hf O O Hf O O Hf O O Hf O Hf O Hf O Hf Hf Hf O Hf O Hf O O O Hf O O O O O O O O O Hf O O Hf Pm O O Pm Pm O O O Pm O", "tags": "1110001110011001101110100001111000000010001001111010111100111110101110002211112111212211122112112221222112211121111121111221221112121211221111121111111111", "positions_angstrom": [[5.656, 10.168, 11.218], [9.374, 0.702, 10.897], [0.62, 5.943, 11.205], [5.177, 0.056, 7.015], [10.236, 8.836, 7.401], [8.065, 0.122, 8.714], [1.292, 3.632, 17.153], [2.054, 9.966, 10.35], [6.45, 3.023, 11.46], [1.141, 4.42, 7.794], [4.697, 5.555, 5.834], [1.084, 2.948, 11.721], [10.406, 2.244, 12.638], [2.021, 5.082, 5.43], [1.091, 3.98, 6.228], [1.54, 6.576, 12.341], [6.938, 2.121, 14.172], [6.965, 6.523, 6.978], [9.059, 10.026, 9.829], [4.784, 4.86, 9.637], [1.162, 6.306, 9.682], [5.476, 10.496, 8.578], [7.999, 6.784, 9.35], [4.266, 1.364, 6.616], [8.49, 2.088, 6.985], [3.159, 6.142, 5.96], [2.283, 10.496, 5.644], [5.414, 0.723, 10.02], [0.457, 4.346, 11.236], [1.46, 2.056, 10.459], [5.062, 6.328, 10.282], [9.384, 10.019, 6.605], [2.674, 8.983, 6.158], [4.204, 9.258, 6.735], [2.622, 1.268, 6.628], [8.585, 3.684, 6.641], [8.774, 4.814, 7.822], [2.877, 6.382, 7.547], [2.409, 0.912, 9.793], [6.706, 0.15, 6.408], [2.934, 7.616, 5.276], [1.292, 8.655, 6.99], [3.445, 10.344, 12.827], [8.154, 0.487, 7.136], [1.854, 2.555, 6.05], [8.426, 8.919, 10.809], [3.194, 4.641, 9.44], [5.839, 2.304, 12.909], [5.165, 3.865, 10.866], [9.471, 7.399, 7.208], [5.376, 8.761, 15.176], [7.084, 4.106, 6.05], [7.058, 7.079, 11.825], [9.457, 0.937, 12.502], [6.559, 1.856, 10.323], [6.577, 1.368, 15.571], [10.009, 3.853, 5.795], [5.543, 4.683, 8.198], [4.489, 8.084, 12.095], [9.595, 6.586, 11.442], [8.298, 7.33, 10.81], [7.658, 3.931, 11.907], [4.842, 9.661, 12.516], [2.164, 1.002, 8.188], [5.42, 6.787, 11.802], [2.068, 5.464, 8.61], [2.212, 3.122, 12.847], [3.941, 1.38, 10.114], [6.579, 7.723, 15.384], [8.352, 6.4, 7.84], [6.032, 5.204, 6.724], [10.206, 9.215, 8.981], [9.555, 3.129, 21.079], [2.049, 9.99, 20.46], [5.794, 3.034, 17.937], [7.027, 3.658, 14.762], [3.969, 8.038, 18.633], [3.917, 2.786, 16.101], [3.492, 8.39, 20.909], [4.894, 9.779, 16.427], [7.712, 4.392, 19.003], [8.268, 7.75, 16.529], [10.134, 8.473, 22.724], [6.118, 3.519, 19.917], [2.08, 1.395, 22.385], [3.261, 1.353, 20.722], [10.21, 9.593, 15.103], [5.152, 5.45, 19.959], [7.343, 4.052, 16.98], [4.309, 3.172, 20.875], [8.866, 1.21, 20.875], [0.902, 10.25, 18.642], [10.279, 0.998, 15.644], [6.99, 4.546, 21.62], [6.067, 10.297, 19.829], [5.762, 9.63, 13.838], [9.946, 6.823, 20.838], [7.392, 7.536, 22.65], [6.117, 6.41, 21.699], [4.536, 0.931, 18.974], [10.06, 9.965, 20.584], [1.685, 3.345, 20.586], [2.161, 8.441, 22.539], [7.128, 8.15, 18.116], [5.327, 5.736, 12.998], [0.806, 6.716, 22.299], [1.903, 6.605, 20.6], [1.895, 1.53, 19.11], [5.645, 6.926, 18.592], [2.666, 4.976, 18.882], [2.072, 4.82, 22.608], [5.027, 1.292, 17.035], [9.705, 1.416, 18.919], [2.415, 4.917, 15.074], [8.557, 0.762, 16.978], [9.519, 7.585, 14.717], [8.9, 5.033, 20.84], [2.236, 10.352, 17.125], [0.547, 3.034, 18.85], [5.05, 5.583, 17.184], [1.044, 6.397, 18.622], [3.203, 4.966, 20.9], [0.692, 3.178, 22.28], [10.174, 6.698, 17.09], [8.562, 8.333, 21.245], [10.076, 1.213, 22.567], [2.97, 8.562, 16.807], [10.314, 4.871, 19.292], [6.927, 1.772, 20.443], [7.559, 10.126, 21.243], [3.265, 4.616, 16.948], [10.096, 5.004, 22.62], [8.815, 2.804, 16.819], [5.576, 8.181, 20.462], [7.597, 6.718, 20.26], [8.266, 9.708, 15.641], [4.122, 6.556, 21.96], [4.488, 10.314, 21.147], [10.158, 4.95, 14.497], [6.886, 0.441, 18.065], [0.703, 6.459, 15.357], [3.968, 7.964, 15.117], [9.825, 9.642, 17.46], [0.868, 10.063, 22.173], [0.699, 2.995, 14.992], [7.876, 5.766, 16.242], [2.217, 6.513, 16.913], [1.844, 8.906, 12.282], [8.014, 5.577, 13.729], [1.392, 8.451, 15.228], [10.241, 10.143, 13.132], [8.166, 1.339, 13.41], [4.077, 3.994, 13.71], [1.412, 8.331, 18.569]]}, "structure_after_r2SCAN": {"cell_angstrom": [10.5, 10.5, 28.0], "elements": "O O Si Si Si O O O Si O O Si O O Si O Si O Si Si O O O O O Si O Si O O O O Si O Si Si O O Si O O O O Si O O O O O O Si O O Si O O O O O O Si O Si O Si Si O O O Si Si O O O O O O O Hf O O Hf O Hf O Hf Hf O Hf O Hf Hf O O Hf O O O Hf O O O O O O Hf O O Hf O O Hf O O Hf O Hf O Hf O Hf Hf Hf O Hf O Hf O O O Hf O O O O O O O O O Hf O O Hf Pm O O Pm Pm O O O Pm O", "tags": "1110001110011001101110100001111000000010001001111010111100111110101110002211112111212211122112112221222112211121111121111221221112121211221111121111111111", "positions_angstrom": [[5.756, 10.249, 11.162], [9.53, 0.695, 10.803], [0.598, 5.956, 11.192], [5.177, 0.056, 7.015], [10.236, 8.836, 7.401], [8.065, 0.122, 8.714], [1.699, 3.277, 16.789], [2.122, 10.061, 10.43], [6.617, 3.118, 11.332], [1.141, 4.42, 7.794], [4.697, 5.555, 5.834], [1.176, 2.98, 11.567], [10.633, 2.164, 12.532], [2.021, 5.082, 5.43], [1.091, 3.98, 6.228], [1.478, 6.569, 12.382], [7.344, 2.232, 13.976], [6.965, 6.523, 6.978], [9.076, 10.028, 9.809], [4.787, 4.846, 9.629], [1.178, 6.325, 9.687], [5.476, 10.496, 8.578], [7.991, 6.814, 9.334], [4.266, 1.364, 6.616], [8.49, 2.088, 6.985], [3.159, 6.142, 5.96], [2.283, 10.496, 5.644], [5.472, 0.798, 9.98], [0.441, 4.365, 11.202], [1.487, 2.171, 10.247], [5.082, 6.31, 10.258], [9.384, 10.019, 6.605], [2.674, 8.983, 6.158], [4.204, 9.258, 6.735], [2.622, 1.268, 6.628], [8.585, 3.684, 6.641], [8.774, 4.814, 7.822], [2.877, 6.382, 7.547], [2.46, 0.962, 9.777], [6.706, 0.15, 6.408], [2.934, 7.616, 5.276], [1.292, 8.655, 6.99], [3.689, 10.322, 12.943], [8.154, 0.487, 7.136], [1.854, 2.555, 6.05], [8.425, 8.95, 10.811], [3.191, 4.645, 9.452], [6.147, 2.385, 12.822], [5.21, 3.848, 10.847], [9.471, 7.399, 7.208], [5.738, 8.624, 14.982], [7.084, 4.106, 6.05], [7.075, 7.075, 11.812], [9.745, 0.828, 12.395], [6.641, 1.932, 10.208], [7.031, 1.447, 15.36], [10.009, 3.853, 5.795], [5.543, 4.683, 8.198], [4.563, 8.104, 11.976], [9.58, 6.604, 11.414], [8.294, 7.366, 10.784], [7.762, 4.12, 11.728], [5.038, 9.649, 12.469], [2.164, 1.002, 8.188], [5.445, 6.747, 11.782], [2.068, 5.464, 8.61], [2.363, 3.098, 12.603], [3.996, 1.451, 10.085], [6.957, 7.612, 15.313], [8.352, 6.4, 7.84], [6.032, 5.204, 6.724], [10.206, 9.215, 8.981], [9.851, 2.766, 20.651], [2.345, 9.627, 20.032], [6.112, 2.953, 17.583], [7.539, 3.747, 14.587], [4.331, 7.813, 18.186], [4.354, 2.692, 15.615], [3.788, 8.027, 20.48], [5.19, 9.714, 16.117], [8.16, 3.843, 18.781], [8.66, 7.842, 16.519], [10.43, 8.111, 22.295], [6.426, 3.131, 19.61], [2.376, 1.032, 21.957], [3.557, 0.991, 20.294], [10.668, 9.474, 14.988], [5.501, 5.137, 19.498], [7.742, 3.909, 16.802], [4.605, 2.809, 20.447], [9.162, 0.848, 20.446], [1.106, 9.894, 18.307], [10.633, 0.891, 15.408], [7.286, 4.183, 21.191], [6.407, 9.841, 19.299], [6.145, 9.435, 13.62], [10.242, 6.461, 20.41], [7.688, 7.174, 22.222], [6.413, 6.047, 21.27], [4.858, 0.681, 18.566], [10.356, 9.602, 20.156], [1.981, 2.983, 20.157], [2.457, 8.079, 22.111], [7.311, 8.482, 18.052], [5.329, 5.684, 12.952], [1.102, 6.353, 21.87], [2.199, 6.242, 20.172], [2.146, 1.137, 18.665], [6.124, 6.682, 18.191], [2.98, 4.705, 18.459], [2.368, 4.458, 22.18], [5.406, 1.206, 16.69], [9.979, 1.052, 18.486], [2.533, 4.696, 14.714], [8.866, 0.719, 16.594], [9.673, 7.483, 14.594], [9.196, 4.67, 20.412], [2.103, 9.883, 16.514], [0.807, 2.695, 18.404], [5.236, 5.463, 16.78], [1.326, 6.088, 18.224], [3.499, 4.603, 20.471], [0.988, 2.815, 21.851], [10.458, 6.538, 16.753], [8.858, 7.97, 20.817], [10.372, 0.85, 22.139], [3.259, 8.262, 16.465], [10.656, 4.533, 18.875], [7.226, 1.402, 20.115], [7.855, 9.764, 20.815], [3.564, 4.439, 16.544], [10.392, 4.641, 22.192], [9.369, 2.798, 16.525], [5.872, 7.818, 20.033], [7.879, 6.355, 19.765], [8.613, 9.69, 15.301], [4.418, 6.194, 21.532], [4.784, 9.951, 20.718], [10.158, 4.861, 14.232], [7.216, 0.44, 17.686], [0.95, 6.321, 14.886], [4.364, 7.782, 14.881], [9.972, 9.264, 17.151], [1.164, 9.7, 21.745], [0.767, 2.982, 14.756], [7.863, 5.888, 16.893], [2.469, 6.312, 16.486], [2.157, 8.843, 12.265], [8.123, 5.746, 13.65], [1.719, 8.178, 14.599], [10.568, 10.045, 12.967], [8.451, 1.307, 13.232], [4.209, 3.789, 13.438], [1.742, 8.017, 18.259]]}, "notes_on_the_results": {"known_limit": "Where our DFT code holds a lanthanide's 4f shell in the core, it uses pslibrary's PAW files with an added f projector. That projector was set by agreement with VASP, so a repeat in VASP isn't wholly independent. "}, "run_times": ["melt and quench of 2 cells with the learned potential PET-MAD, 64 runs (154 atoms): 2,827 to 5,290 s each on 4 vCPUs (AMD EPYC).", "r²SCAN relaxation in our DFT code, 128 runs (154 atoms): 116 to 854 s each on 16 vCPUs (AMD EPYC, Intel Xeon).", "HSE06 single point in our DFT code, 4 runs (154 atoms): 492 to 603 s each on 16 vCPUs (AMD EPYC)."]}